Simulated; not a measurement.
{"formula": "Hg3AsS4Br", "space_group": "P6_3mc", "property": "relaxed structure and ground state", "method": {"name": "r²SCAN-L", "program": "VASP 6.6.1", "in_general": "The crystal is relaxed with density functional theory in VASP, a plane-wave PAW code, using r²SCAN-L, a meta-GGA functional that takes the density's Laplacian in place of the orbitals' kinetic energy, with spin. DFT starts from a learned potential's guess (PET-MAD or PET-OMat) where that lies near the starting structure, and from the starting structure too where the guess goes far. A few collinear magnetic orders are tried wherever a moment survives, and the relaxation keeps the starting symmetry unless such an order lowers it. All this is at 0 K, for perfectly ordered crystals, without zero-point energy, spin–orbit coupling, a Hubbard U or long-range dispersion forces. VASP gives the energies, forces and stresses, and our own optimiser moves the atoms and the cell, with the stress corrected for the finite cutoff. With moments it converges badly in VASP at these settings. In our tests on 16 small magnets a tenth of its runs failed, and only four crystals had a result after four or more hours on 16 CPUs. Four elements that it doesn't take here converged in it to energies that seem too low by over 0.1 eV per atom, and a compound could do the same.", "caveats": ["In our tests this functional took one or more elements, which it isn't run on, to energies that seem too low by over 0.1 eV per atom. A compound could do the same."]}, "values": {"volume_Å3_per_atom": 26.25, "density_g_per_cm3": 6.22, "formation_energy_eV_per_atom": -0.257, "band_gap_eV": 1.58, "least_direct_gap_eV": 1.78, "magnetic_order": "none"}, "structure": {"cell": {"a": 7.548, "c": 9.576}, "sites": [["Hg", "6c", 0.4959, 0.5041, 0], ["As", "2a", 0, 0, 0.0132], ["S", "2b", "1/3", "2/3", 0.1356], ["S", "6c", 0.1484, 0.8516, 0.3856], ["Br", "2b", "1/3", "2/3", 0.7184]], "relaxed_in": "r²SCAN-L", "starting_structure": "a measured one from the Crystallography Open Database", "before_relaxation": {"space_group": "P6_3mc", "cell": {"a": 7.43, "c": 9.364}, "sites": [["Hg", "6c", 0.4954, 0.5046, 0], ["As", "2a", 0, 0, 0.018], ["S", "2b", "1/3", "2/3", 0.137], ["S", "6c", 0.1488, 0.8512, 0.3852], ["Br", "2b", "1/3", "2/3", 0.7216]]}}, "measured": ["Measured at an unlisted temperature: a = 7.430 Å and c = 9.364 Å (Inorganic Chemistry, 2000; COD 4321634). The relaxed volume is 5.5% larger. In the measured cell, the relaxed fractional coordinates put every atom within 0.04 Å of its measured place."], "notes_on_the_results": {"notes": ["Relaxed Hg₃AsS₄Br: space group P6_3mc, 18 atoms in the primitive cell, 26.25 Å³ per atom, 6.22 g/cm³", "Neighbours: Hg has 3 S (1 at 2.49 and 2 at 2.58 Å) and 2 Br at 3.06 and 3.43 Å. As has 3 S at 2.29 Å [AsS₃ trigonal pyramid]. S1 has 3 Hg at 2.49 Å. S2 has 1 As at 2.29 Å and 2 Hg at 2.58 Å. Br has 6 Hg (3 at 3.06 and 3 at 3.43 Å). The shortest Hg–Hg distance is 3.68 Å and Hg–As 3.78 Å.", "Formation energy: −0.257 eV per atom, from fcc Hg (space group Fm-3m, not its usual form), grey As (space group R-3m), orthorhombic S₈ (space group Fddd) and solid Br₂ (space group Cmce).", "Magnetism: no moments survive from a start with parallel spins.", "Band gap (r²SCAN-L): 1.58 eV, indirect, from a point near k = (0.28, 0.17, 0) to a point near k = (0, 0, 0.13). The least direct gap is 1.78 eV, at Γ. Here k is in the reciprocal axes of the conventional cell."]}, "run_times": {"this_calculation": ["The learned potential PET-MAD, first guess at the structure, which DFT may not use (18 atoms): 10 s on 4 vCPUs (AMD EPYC).", "VASP, r²SCAN-L single point (18 atoms, 18 k-points, spin-polarised, light settings): 9.9 min on 4 vCPUs (AMD EPYC).", "The learned potential PET-OMat, finite-difference Hessian to precondition DFT's relaxation, 2 runs (18 atoms): 10 to 11 s each on 4 vCPUs (AMD EPYC).", "VASP, r²SCAN-L relaxation, 2 runs (18 atoms): 11 min (4×4×4 k-mesh, 3 steps) and 12 min (18 k-points, 5 steps) on 16 vCPUs.", "VASP, r²SCAN-L single point with band energies (18 atoms, 3×3×3 k-mesh, bands at 57 k-points): 9.2 min on 16 vCPUs (AMD EPYC).", "Together these used 9.3 vCPU-hours."]}}